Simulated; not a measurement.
{"fragment": "SiH3CH3", "formula": "SiCH6", "covered_by": "acac*, 5 in the cell, or 3.4 a nm²", "abbreviations": {"acac": "acetylacetonate, C5H7O2"}, "face": "CoSi₂(111)", "about": "Part of a network of reactions for the thermal atomic layer deposition of CoSi2 on itself. The slab was cut from the crystal at rev-vdW-DF2's lattice (a = 5.349 Å), and is 10.7 Å thick, with its lowest 50% of atoms held and Si outermost. In rev-vdW-DF2 it had the lowest surface energy of 18 endings of 9 low-index faces that aren't polar, each in its smallest cell, at chemical potentials midway between those of the film's equilibria with its two neighbouring solids. In rev-vdW-DF2's tests of this slab with Cl, CO and an adatom, a finer k-mesh than the energies' moved an energy of adsorption by up to 0.02 eV (1.6%), a wider cell (where the site was the same) by 0.01 eV (1.2%), and more held layers by 0.09 eV (7.5%), where the percentages are of those energies' mean size.", "method": "Plane-wave PAW DFT in our DFT code. rev-vdW-DF2 made the structures and vibrations, from starts that learned potentials proposed, and r²SCAN+rVV10, optB88-vdW and RPBE are single points on those structures. optB88-vdW is close kin to rev-vdW-DF2, so their agreement shows little. RPBE has no dispersion, so it binds large fragments too weakly, to the slab and to each other. A star marks what is adsorbed. Energies are electronic, with no zero-point energy unless they say so. PET-MAD ran with D3 dispersion. The slab is Co48Si96, with its lowest 72 atoms held, in a cell of 1.49 nm² by 32.5 Å, with a dipole correction. Its k-mesh is 2×2 shifted for structures and 3×3 shifted for energies, which are extrapolated from a Gaussian smearing of 0.2 eV. Each energy had a search for lower electronic states. rev-vdW-DF2's also tested for a magnet, and the other methods have spin only where it found one. In a bond or a structure the slab's atoms are marked (s) and the layer's (l), and z is from the slab's highest atom under the layer alone. Atoms count as bonded within 1.22 times the sum of their covalent radii plus 0.1 Å, and hollows of different stacking aren't told apart. Wavenumbers are with the slab held still, so by the reduced mass the stretch of a bond to one of its atoms is too low, by up to about half where that atom is much the lighter. The layer is held still too, so the stretch of a heavy atom's bond to one of its light atoms can be several times too low. The layer's copies are spectators, and whatever the equation names is added to them. Every structure has that same count, which stay whole on the slab but are arranged anew, and its energy is taken against the layer alone, as its own search arranged it, which needn't be the lowest way. What is added can squeeze the spectators into the rest of a small cell, which can cost more than on a wide face at this coverage. Only a metal atom that is added, bare or in a complex, may bond to spectators, and not if one of its ligands is their like. Any other bond to one counts as another species, and so as another step. Whether such a layer would form, or last at a process's temperature, isn't tested here.", "the_layer_alone_in_rev-vdW-DF2": {"copies_by_their_bonds": {"O to 1 Si (×2)": 5}}, "known_errors": ["Against 9 binding energies of H, O and small molecules on Ru, Rh and Ir, derived from measurements, the mean absolute error was 0.33 eV (29% of the mean size) in rev-vdW-DF2, 0.49 (43%) in r²SCAN+rVV10, 0.33 (29%) in optB88-vdW and 0.29 (25%) in RPBE. In rev-vdW-DF2, all of them were too strong. RPBE's error is mostly that of NH₃ and two alkanes, which it binds too weakly or not at all. In rev-vdW-DF2, 7 differences between them of over 0.2 eV (0.61 on average) were 25% off, and 100% had the right sign. So rev-vdW-DF2 missed our pass mark (0.2 eV and 25%, with differences under 50% off and 85% right in sign). Trends between faces are barely tested. No measured case had a halogen, a precursor or a large ligand, or was on Mo or a compound.", "That check is of clean faces. Among spectators only two values were checked, water's binding among O on Ru and CO's barrier to burning among O on Rh (with 0.44 of a layer, against the measured 0.5), and the mean absolute error was 0.18 eV (20% of the mean size) in rev-vdW-DF2, 0.33 (37%) in r²SCAN+rVV10, 0.18 (21%) in optB88-vdW and 0.27 (30%) in RPBE. These are too few for a pass.", "A lower arrangement may exist. A fragment that is no step's reactant has seldom had such a start.", "Of 161 random states and tops on covered faces, a search twice as long from another seed found one lower by over 0.1 eV for 29 (18%), by 1.12 eV at most, and only a higher one for 25. It found one for 1 of the 2 that had none.", "In 14 random cases with no spin in the narrower cells, VASP's r²SCAN+rVV10 gave the saddles' heights over their two ends within 0.008 eV of this program's on average (1.0% of their mean size), and 0.04 eV at worst."], "search": "The learned potential PET-MAD relaxed 56 starts, and then 48 changes to the lowest. The starts brought the free molecule down onto the layer or into a hole in it, or took its poses from the clean face, so a lower form may lie behind a barrier. Some were set aside, as two spectators came within bonding distance (1 start). Another learned potential relaxed the lowest again. DFT relaxed 3 of the proposed structures.", "reaction": "SiH3CH3(g) → SiH3CH3*", "its_energy_eV": {"covered": {"rev-vdW-DF2": -0.09, "r²SCAN+rVV10": -0.97, "optB88-vdW": 0.26, "RPBE": 0.23, "range": "1.23 eV, 317% of their mean size (1.23 eV without RPBE)", "signs": "differ"}, "clean": {"rev-vdW-DF2": -0.28, "r²SCAN+rVV10": -0.28, "optB88-vdW": -0.35, "RPBE": 0.14}}, "rise_from_the_clean_face_eV": {"rev-vdW-DF2": 0.18, "r²SCAN+rVV10": -0.69, "optB88-vdW": 0.61, "RPBE": 0.09, "range": "1.30 eV, 331% of their mean size (1.30 eV without RPBE)", "signs": "differ"}, "in_rev-vdW-DF2": {"bonded": "it lies clear of the slab", "bonded_on_the_clean_face": "no bond to the slab", "bonds_to_the_slab_Å": "none, and the nearest contact is 4.83 Å", "own_bonds_Å": {"C1–H2": 1.1, "C1–H3": 1.1, "C1–H4": 1.1, "C1–Si5": 1.88, "Si5–H6": 1.49, "Si5–H7": 1.49, "Si5–H8": 1.5}, "bader_charge_e": -0.0, "bader_charges_e": {"C1": -0.72, "H2": 0.01, "H3": 0.03, "H4": 0.01, "Si5": 2.66, "H6": -0.67, "H7": -0.67, "H8": -0.67}, "work_function_eV": {"the_layer_alone": 2.62, "with_it": 2.53}, "wavenumbers_cm-1": "34 43 51 74 92 128 224 511 518 687 858 862 914 928 934 1248 1409 1413 2139 2150 2155 2944 3019 3024", "to_the_nearest_spectators_Å": ["H2–H(l) 2.31", "H4–H(l) 2.78", "Si5–H(l) 3.10"], "structure_Å": "C1 0.00 0.00 5.44; H2 1.07 0.12 5.24; H3 -0.51 -0.08 4.47; H4 -0.36 0.91 5.94; Si5 -0.28 -1.51 6.52; H6 0.57 -1.45 7.75; H7 -1.71 -1.60 6.95; H8 0.05 -2.77 5.78; H(l) 2.80 1.28 4.22; H(l) 0.19 3.08 4.29; H(l) -2.18 -2.46 4.26"}, "notes": ["Some of the clean face's values are from a cell of another width."], "notes_on_the_results": {"doubts": ["SiH3CH3*, with the layer, moves an atom of the slab by about 0.92 Å, so it doesn't simply lie on the face as that was cut."]}, "run_times": ["a search for a fragment's layers with the learned potential PET-MAD (270 atoms): 12,859 s on 16 vCPUs (AMD EPYC).", "anneals by molecular dynamics, and relaxations with a learned potential, and not DFT (214 atoms): 112 s on one shared H100.", "relaxations with a learned potential, and not DFT, 2 runs (214 to 222 atoms): 5 to 7 s each on one shared H100.", "rev-vdW-DF2 relaxation of a slab in our DFT code, 8 runs (214 to 222 atoms): 372 to 1,669 s each on 16 vCPUs (AMD EPYC, Intel Xeon).", "rev-vdW-DF2 single point on a slab in our DFT code, with a search for lower electronic states, 2 runs (214 to 222 atoms): 589 to 2,302 s each on 32 vCPUs (AMD EPYC, Intel Xeon).", "a search for a fragment's poses with the learned potential PET-MAD (152 atoms): 346 s on 16 vCPUs (Intel Xeon).", "a search for a fragment's poses among spectators with the learned potential PET-MAD (222 atoms): 1,704 s on 16 vCPUs (AMD EPYC).", "r²SCAN+rVV10 single point on a slab in our DFT code, with a search for lower electronic states, 2 runs (214 to 222 atoms): 255 to 324 s each on 32 vCPUs (AMD EPYC).", "optB88-vdW single point on a slab in our DFT code, with a search for lower electronic states, 2 runs (214 to 222 atoms): 77 to 90 s each on 32 vCPUs (AMD EPYC).", "RPBE single point on a slab in our DFT code, with a search for lower electronic states, 2 runs (214 to 222 atoms): 60 to 63 s each on 32 vCPUs (AMD EPYC).", "rev-vdW-DF2 single point on a slab in our DFT code, with a search for lower electronic states (214 atoms): 65 s on 16 vCPUs (AMD EPYC).", "rev-vdW-DF2 force constants of an adsorbate by finite differences in our DFT code, 2 runs (222 atoms): 816 to 1,219 s each on 16 vCPUs (AMD EPYC, Intel Xeon)."]}